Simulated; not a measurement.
{"formula": "Mg8AgZn2", "space_group": "C2/m", "property": "surface energy and work function", "of": {"face": "(5 1 -1)", "termination": "Zn, with 2 Mg at 0.25 Å beneath it as cut"}, "method": {"name": "r²SCAN on a slab", "program": "dft", "known_error": "In our r²SCAN tests, work functions were 0.2 eV too low on average and up to 0.7 (37 faces of 16 crystals), and five elements' mean surface energies within 21% of measurement; compounds' are untested."}, "notes": ["The surface stress is rough: in our test on one face of a metal, it went from 0.8 to 1.9 N/m with the mesh and the thickness.", "The slab is bare and stoichiometric. A learned potential (PET-OMat) chose its cut and starting positions, from which r²SCAN relaxed it, with its middle held. A reconstruction may have been missed, and no other thickness was tried."], "caution": "Some of these results are doubtful; see the notes after them.", "structure": {"cell": {"a": 15.332, "b": 4.604, "c": 6.806, "beta": 114.16}, "sites": [["Mg", "4i", 0.1041, 0, 0.4474], ["Mg", "4i", 0.1689, 0, 0.9287], ["Mg", "4i", 0.3185, 0, 0.7443], ["Mg", "4i", 0.4763, 0, 0.2357], ["Ag", "2a", 0, 0, 0], ["Zn", "4i", 0.3151, 0, 0.3303]], "relaxed_in": "r²SCAN", "starting_structure": "a calculated one from the Alexandria database", "slab": {"atoms": 55, "thickness_A": 12.8, "surface_cell": {"a": 8.22, "b": 10.49, "gamma": 94.5}}}, "values": {"surface_energy_J_per_m2": 0.75, "work_function_eV": 3.75, "tensile_surface_stress_averaged_over_directions_N_per_m": 0.7, "outer_atoms_move_out_from_slab_middle_A": {"Zn": -0.41}}, "ground_state": {"method": "r²SCAN", "program": "dft", "energy_above_hull_meV_per_atom": 34, "magnetic_order": "none"}, "notes_on_the_results": {"notes": ["Relaxing moves Mg atoms by up to 1.2 Å, so the values are of a face that has rearranged, and may no longer end as it was cut.", "Relaxed in a learned potential, the crystal itself gains a little by distorting, which may have lowered this surface energy by up to 0.05 J/m².", "The cut breaks 18.6 Mg–Mg (2.98 to 3.55 Å), 11.6 Mg–Zn (2.75 to 3.35 Å) and 7.0 Mg–Ag (2.82 to 3.48 Å) bonds per nm², for the two new faces together."]}, "run_times": {"this_property": ["The learned potential PET-OMat, first guess at the structure, which DFT may not use (11 atoms): 9 s on 4 vCPUs (AMD EPYC).", "The learned potential PET-OMat, screening and relaxations of candidate slabs, 3 runs (at most 112 atoms): from 2.4 min (1 face) to 10 min (16 faces) on 16 vCPUs (AMD EPYC), summing to 15 min.", "r²SCAN relaxation in a fixed cell, 5 runs (cell with vacuum): from 32 s (22 atoms, 48 k-points, 4 steps) to 3.7 min (44 atoms, 24 k-points, 4 steps) on 16 vCPUs, summing to 8.1 min.", "r²SCAN single point, 9 runs: from 19 s (11 atoms, 960 k-points) to 2.1 min (11 atoms, 1,092 k-points) on 16 vCPUs, summing to 11 min.", "Together these used 9.1 vCPU-hours.", "These runs were for 5 cuts of its faces together."]}}